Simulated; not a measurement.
{"series": "The ions of Mo(NtBu)2Clₙ, in the gas", "what_changes": "the number of Cl ligands, n", "about": "These values are gathered from the members' own records, and the series may have further members that aren't given here. A pair of members is compared in the methods that have both. The methods disagree on it if two put it in opposite orders, each by more than any stated margin, and it's otherwise too close to tell if one is within that margin. Signs are counted likewise. A percentage is null where the mean size is within the margin. Agreement between methods doesn't show that they're right.", "quantities": [{"quantity": "the vertical ionisation energy, in eV", "methods_and_checks": ["Single points in PySCF, in a triple-zeta basis with diffuse functions (quadruple zeta for CCSD(T)), on ωB97X-D3(BJ) structures, with a shared spin–orbit shift and, unless the value is vertical, zero-point energy. A member may never have been made. The check that follows covers only the members that are marked as within it. On 24 measured vertical ionisation energies of transition metals' compounds (d⁰ and d¹⁰ halides and oxides, metallocenes and two carbonyls), ωB97M-V is off by a mean of 0.22 eV (2.3%), which passes the limit of 5% that was set beforehand, as do its trends."], "members": [{"member": "Mo(NtBu)2", "note": "The methods disagree on the spin of Mo(NtBu)2: the singlet is lower in B2GP-PLYP-D3(BJ), by up to 0.08 eV. The relaxed Mo(NtBu)2 is taken as the triplet in every method.", "ωB97M-V": 6.41, "PBE0-D3(BJ)": 6.28, "r²SCAN-D4": 6.22, "B2GP-PLYP-D3(BJ)": 6.09}, {"member": "Mo(NtBu)2Cl", "note": "In the reference determinant of B2GP-PLYP-D3(BJ), Mo(NtBu)2Cl is a mixture of spins (⟨S²⟩ is 0.91, against 0.75 for a pure doublet), which makes B2GP-PLYP-D3(BJ) less sure.", "ωB97M-V": 7.84, "PBE0-D3(BJ)": 7.74, "r²SCAN-D4": 7.64, "B2GP-PLYP-D3(BJ)": 7.39}, {"member": "Mo(NtBu)2Cl2", "note": "In the reference determinant of B2GP-PLYP-D3(BJ), Mo(NtBu)2Cl2⁺ at the neutral's structure is a mixture of spins (⟨S²⟩ is 1.05, against 0.75 for a pure doublet), which makes B2GP-PLYP-D3(BJ) less sure.", "ωB97M-V": 8.91, "PBE0-D3(BJ)": 8.63, "r²SCAN-D4": 8.45, "B2GP-PLYP-D3(BJ)": 9.38}], "agreement": {"margin": 0.05, "all methods": {"on_each_member's_sign": {"agree": 3, "disagree": 0}, "on_each_pair's_order": {"agree": 3, "disagree": 0}}, "PBE0-D3(BJ) against ωB97M-V": {"on_each_member's_sign": {"agree": 3, "disagree": 0}, "on_each_pair's_order": {"agree": 3, "disagree": 0}, "mean_difference": -0.17, "mean_absolute_difference_as_percent_of_the_mean_size": 2.2, "mean_absolute_difference_in_changes_between_members_as_percent_of_their_mean_size": 7.2}, "r²SCAN-D4 against ωB97M-V": {"on_each_member's_sign": {"agree": 3, "disagree": 0}, "on_each_pair's_order": {"agree": 3, "disagree": 0}, "mean_difference": -0.283, "mean_absolute_difference_as_percent_of_the_mean_size": 3.7, "mean_absolute_difference_in_changes_between_members_as_percent_of_their_mean_size": 10.8}, "B2GP-PLYP-D3(BJ) against ωB97M-V": {"on_each_member's_sign": {"agree": 3, "disagree": 0}, "on_each_pair's_order": {"agree": 3, "disagree": 0}, "mean_difference": -0.1, "mean_absolute_difference_as_percent_of_the_mean_size": 5.4, "mean_absolute_difference_in_changes_between_members_as_percent_of_their_mean_size": 36.8}}}, {"quantity": "the adiabatic ionisation energy, in eV", "methods_and_checks": ["Single points in PySCF, in a triple-zeta basis with diffuse functions (quadruple zeta for CCSD(T)), on ωB97X-D3(BJ) structures, with a shared spin–orbit shift and, unless the value is vertical, zero-point energy. A member may never have been made. Each ion has the lowest form that any start reached. Other isomers weren't searched for, and may lie lower. The check that follows covers only the members that are marked as within it. On 23 measured adiabatic ionisation energies of transition metals' compounds (small oxides, carbonyls, Cp compounds and three monofluorides), ωB97M-V is off by a mean of 0.22 eV (2.9%), which passes the limit of 5% that was set beforehand, as do its trends."], "members": [{"member": "Mo(NtBu)2", "note": "The methods disagree on the spin of Mo(NtBu)2: the singlet is lower in B2GP-PLYP-D3(BJ), by up to 0.08 eV. The relaxed Mo(NtBu)2 is taken as the triplet in every method. In B2GP-PLYP-D3(BJ) the adiabatic ionisation energy is above the vertical one, by up to 0.33 eV in electronic energy, which a method's own lowest structures and states couldn't give. These are single points on ωB97X-D3(BJ)'s, so at least one of the two values is poor there. Its own record has more doubts.", "ωB97M-V": 6.25, "PBE0-D3(BJ)": 6.14, "r²SCAN-D4": 6.13, "B2GP-PLYP-D3(BJ)": 6.45}, {"member": "Mo(NtBu)2Cl", "note": "In the reference determinant of B2GP-PLYP-D3(BJ), Mo(NtBu)2Cl is a mixture of spins (⟨S²⟩ is 0.91, against 0.75 for a pure doublet), which makes B2GP-PLYP-D3(BJ) less sure.", "ωB97M-V": 7.39, "PBE0-D3(BJ)": 7.23, "r²SCAN-D4": 7.16, "B2GP-PLYP-D3(BJ)": 6.83}, {"member": "Mo(NtBu)2Cl2", "note": "In the reference determinant of B2GP-PLYP-D3(BJ), Mo(NtBu)2Cl2⁺ is a mixture of spins (⟨S²⟩ is 1.08, against 0.75 for a pure doublet), which makes B2GP-PLYP-D3(BJ) less sure.", "ωB97M-V": 8.23, "PBE0-D3(BJ)": 7.96, "r²SCAN-D4": 7.82, "B2GP-PLYP-D3(BJ)": 8.7}], "agreement": {"margin": 0.05, "all methods": {"on_each_member's_sign": {"agree": 3, "disagree": 0}, "on_each_pair's_order": {"agree": 3, "disagree": 0}}, "PBE0-D3(BJ) against ωB97M-V": {"on_each_member's_sign": {"agree": 3, "disagree": 0}, "on_each_pair's_order": {"agree": 3, "disagree": 0}, "mean_difference": -0.18, "mean_absolute_difference_as_percent_of_the_mean_size": 2.5, "mean_absolute_difference_in_changes_between_members_as_percent_of_their_mean_size": 8.1}, "r²SCAN-D4 against ωB97M-V": {"on_each_member's_sign": {"agree": 3, "disagree": 0}, "on_each_pair's_order": {"agree": 3, "disagree": 0}, "mean_difference": -0.253, "mean_absolute_difference_as_percent_of_the_mean_size": 3.5, "mean_absolute_difference_in_changes_between_members_as_percent_of_their_mean_size": 14.6}, "B2GP-PLYP-D3(BJ) against ωB97M-V": {"on_each_member's_sign": {"agree": 3, "disagree": 0}, "on_each_pair's_order": {"agree": 3, "disagree": 0}, "mean_difference": 0.0367, "mean_absolute_difference_as_percent_of_the_mean_size": 5.6, "mean_absolute_difference_in_changes_between_members_as_percent_of_their_mean_size": 52.0}}}, {"quantity": "the adiabatic electron affinity, in eV", "methods_and_checks": ["Single points in PySCF, in a triple-zeta basis with diffuse functions (quadruple zeta for CCSD(T)), on ωB97X-D3(BJ) structures, with a shared spin–orbit shift and, unless the value is vertical, zero-point energy. A member may never have been made. Each ion has the lowest form that any start reached. Other isomers weren't searched for, and may lie lower. The check that follows covers only the members that are marked as within it. On 36 measured adiabatic electron affinities of transition metals' compounds (mostly oxides and carbonyls, with only two halides), ωB97M-V is off by a mean of 0.20 eV (9.8%), which passes the limit of 12% that was set beforehand, as do its trends."], "members": [{"member": "Mo(NtBu)2", "note": "The methods disagree on the spin of Mo(NtBu)2: the singlet is lower in B2GP-PLYP-D3(BJ), by up to 0.08 eV. The relaxed Mo(NtBu)2 is taken as the triplet in every method.", "ωB97M-V": 1.4, "PBE0-D3(BJ)": 1.31, "r²SCAN-D4": 1.26, "B2GP-PLYP-D3(BJ)": 1.11}, {"member": "Mo(NtBu)2Cl", "note": "In the reference determinant of B2GP-PLYP-D3(BJ), Mo(NtBu)2Cl is a mixture of spins (⟨S²⟩ is 0.91, against 0.75 for a pure doublet), which makes B2GP-PLYP-D3(BJ) less sure.", "ωB97M-V": 1.75, "PBE0-D3(BJ)": 1.48, "r²SCAN-D4": 1.44, "B2GP-PLYP-D3(BJ)": 1.68}, {"member": "Mo(NtBu)2Cl2", "ωB97M-V": 1.81, "PBE0-D3(BJ)": 1.59, "r²SCAN-D4": 1.52, "B2GP-PLYP-D3(BJ)": 1.29}], "agreement": {"margin": 0.05, "all methods": {"on_each_member's_sign": {"agree": 3, "disagree": 0}, "on_each_pair's_order": {"agree": 2, "disagree": 1}}, "PBE0-D3(BJ) against ωB97M-V": {"on_each_member's_sign": {"agree": 3, "disagree": 0}, "on_each_pair's_order": {"agree": 3, "disagree": 0}, "mean_difference": -0.193, "mean_absolute_difference_as_percent_of_the_mean_size": 11.7, "mean_absolute_difference_in_changes_between_members_as_percent_of_their_mean_size": 43.9}, "r²SCAN-D4 against ωB97M-V": {"on_each_member's_sign": {"agree": 3, "disagree": 0}, "on_each_pair's_order": {"agree": 3, "disagree": 0}, "mean_difference": -0.247, "mean_absolute_difference_as_percent_of_the_mean_size": 14.9, "mean_absolute_difference_in_changes_between_members_as_percent_of_their_mean_size": 41.5}, "B2GP-PLYP-D3(BJ) against ωB97M-V": {"on_each_member's_sign": {"agree": 3, "disagree": 0}, "on_each_pair's_order": {"agree": 2, "disagree": 1}, "mean_difference": -0.293, "mean_absolute_difference_as_percent_of_the_mean_size": 17.7, "mean_absolute_difference_in_changes_between_members_as_percent_of_their_mean_size": 109.8}}}, {"quantity": "the peak of the total cross section for ionisation by electrons, in Å²", "methods_and_checks": ["The binary-encounter-Bethe (BEB) model, on PySCF's Hartree–Fock orbitals with its threshold moved to DFT's ionisation energy, or on G₀W₀'s levels from ωB97X-D3(BJ). Both have core potentials beyond Ne. On 1 measured peak cross section of a transition metal's compound, BEB on Hartree–Fock's levels is off by 0.30 Å² (2.0%), but that is too few to judge."], "members": [{"member": "Mo(NtBu)2", "note": "The methods disagree on the spin of Mo(NtBu)2: the singlet is lower in B2GP-PLYP-D3(BJ), by up to 0.08 eV. The relaxed Mo(NtBu)2 is taken as the triplet in every method.", "BEB on Hartree–Fock's levels": 29.7, "BEB on G₀W₀'s levels": 35.1}, {"member": "Mo(NtBu)2Cl", "note": "In the reference determinant of B2GP-PLYP-D3(BJ), Mo(NtBu)2Cl is a mixture of spins (⟨S²⟩ is 0.91, against 0.75 for a pure doublet), which makes B2GP-PLYP-D3(BJ) less sure.", "BEB on Hartree–Fock's levels": 31.5, "BEB on G₀W₀'s levels": 36.5}, {"member": "Mo(NtBu)2Cl2", "BEB on Hartree–Fock's levels": 33.7, "BEB on G₀W₀'s levels": 39.1}], "agreement": {"BEB on G₀W₀'s levels against BEB on Hartree–Fock's levels": {"on_each_member's_sign": {"agree": 3, "disagree": 0}, "on_each_pair's_order": {"agree": 3, "disagree": 0}, "mean_difference": 5.27, "mean_absolute_difference_as_percent_of_the_mean_size": 16.6, "mean_absolute_difference_in_changes_between_members_as_percent_of_their_mean_size": 10.0}}}, {"quantity": "the mean static electronic polarisability, in Å³", "methods_and_checks": ["ωB97M-V without its VV10 term, in PySCF, with all electrons in x2c-TZVPPall and diffuse functions. The polarisability is the electronic part alone, from the dipole in small static fields. The check that follows covers only the members that are marked as within it. On 16 measured polarisabilities (of hydrides, halides, three metallocenes and OsO4), ωB97M-V is off by a mean of 0.31 Å³ (3.6%), which passes the limit of 6% that was set beforehand, as do its trends."], "members": [{"member": "Mo(NtBu)2", "note": "The methods disagree on the spin of Mo(NtBu)2: the singlet is lower in B2GP-PLYP-D3(BJ), by up to 0.08 eV. The relaxed Mo(NtBu)2 is taken as the triplet in every method.", "ωB97M-V": 26.3}, {"member": "Mo(NtBu)2Cl", "note": "In the reference determinant of B2GP-PLYP-D3(BJ), Mo(NtBu)2Cl is a mixture of spins (⟨S²⟩ is 0.91, against 0.75 for a pure doublet), which makes B2GP-PLYP-D3(BJ) less sure.", "ωB97M-V": 26.7}, {"member": "Mo(NtBu)2Cl2", "ωB97M-V": 28.4}]}]}